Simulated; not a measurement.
{"formula": "Ca2Mg2Cu", "space_group": "Ibam", "property": "Bader charges", "method": {"name": "r²SCAN, with Bader's analysis of the density", "program": "our DFT code", "known_error": "In our tests on over 100 crystals, our DFT code's and VASP's mean charges of an element differed by 0.01 e in the median, and by about 0.3 e at most, in perchlorates, where our DFT code's match a calculation with all the electrons."}, "notes": ["A Bader charge is not an oxidation state: in a salt it's usually smaller, and in an alloy it also counts how the atoms share the space.", "Our own script averages the atoms' charges, and gives any maximum of the density on a bond between two like atoms of a non-metal or metalloid to those atoms.", "Electrons between the atoms, as in an electride, count as an atom's unless the density has a maximum there."], "values": {"mean_charges_e": {"Ca": 1.18, "Mg": -0.11, "Cu": -2.14}, "mean_basin_volumes_Å3": {"Ca": 18.9, "Mg": 30.2, "Cu": 35.2}}, "structure": {"cell": {"a": 6.606, "b": 14.199, "c": 5.686}, "sites": [["Ca", "8j", 0.1838, 0.1684, 0], ["Mg", "8j", 0.1764, 0.432, 0], ["Cu", "4a", 0, 0, 0.25]], "relaxed_in": "r²SCAN", "starting_structure": "a calculated one from the Alexandria database"}, "ground_state": {"method": "r²SCAN", "program": "our DFT code", "energy_above_hull_meV_per_atom": 62, "magnetic_order": "none"}, "run_times": {"this_property": ["Our DFT code, r²SCAN single point with Bader charges (10 atoms, 320 k-points): 31 s on 4 vCPUs (AMD EPYC)."]}}